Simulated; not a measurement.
{"series": "Core levels after a step on Ge(100)-(2×1), with one OH and one H on each dimer, and every OH on the same side of the row: MCl₃ binds at O–H and loses Cl as HCl", "what_changes": "the central atom M", "about": "These values are gathered from the members' own records, and the series may have further members that aren't given here. A pair of members is compared in the methods that have both. The methods disagree on it if two put it in opposite orders, each by more than any stated margin, and it's otherwise too close to tell if one is within that margin. Signs are counted likewise. A percentage is null where the mean size is within the margin. Agreement between methods doesn't show that they're right.", "quantities": [{"quantity": "Cl 2p3/2 binding energy from the clean face's vacuum level, in eV", "methods_and_checks": ["Plane-wave PAW DFT in VASP 6.6.1, as the difference of total energies with and without a core hole, corrected on a surface for the hole's periodic images. Each functional takes the same structure, which r²SCAN+rVV10 in our DFT code relaxed, mostly from a learned potential's proposal. Each element's binding energies are tied to one measured line, so the functionals' agreement on their size shows little, and it's their changes between members that test them. The runs have a frozen core, and on our test molecules r²SCAN's 2p shifts of Al, Si, P and S were on average 6 to 7% larger than all-electron PySCF's, by up to 0.6 eV, and some metals' were off by as large a share or more. A small shift whose initial- and final-state parts nearly cancel can be off by a larger one. A member with unlike atoms of an element gives the sort that its note names. Unless the quantity names an element, that atom can be of another element from one member to the next, as the one that binds comes first. Outside metals each face has its own zero, its vacuum level, so a change of binding energy between faces includes that of their potentials, and spectra wouldn't show it as it stands. Members can differ in their site and coverage, and their own records have the known errors."], "members": [{"member": "Al (monomer)", "note": "2p3/2 of Cl in AlCl2, bonded to Al; its sort is unchecked against measurements", "r²SCAN": 203.67, "HSE06": 203.66, "PBEsol": 203.69}, {"member": "B", "note": "2p3/2 of Cl in BCl2, bonded to B; its sort is unchecked against measurements", "r²SCAN": 204.75, "HSE06": 204.77, "PBEsol": 204.7}], "agreement": {"margin": 0.1, "all methods": {"on_each_member's_sign": {"agree": 2, "disagree": 0}, "on_each_pair's_order": {"agree": 1, "disagree": 0}}, "HSE06 against r²SCAN": {"on_each_member's_sign": {"agree": 2, "disagree": 0}, "on_each_pair's_order": {"agree": 1, "disagree": 0}, "mean_difference": 0.005, "mean_absolute_difference_as_percent_of_the_mean_size": 0.0, "mean_absolute_difference_in_changes_between_members_as_percent_of_their_mean_size": 2.8}, "PBEsol against r²SCAN": {"on_each_member's_sign": {"agree": 2, "disagree": 0}, "on_each_pair's_order": {"agree": 1, "disagree": 0}, "mean_difference": -0.015, "mean_absolute_difference_as_percent_of_the_mean_size": 0.0, "mean_absolute_difference_in_changes_between_members_as_percent_of_their_mean_size": 6.5}}}]}